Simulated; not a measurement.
{"formula": "Ti3Ir", "space_group": "Pm-3n", "property": "a calculation that gave no result", "of": "the elastic constants, and the bulk, shear and Young's moduli, in HSE06", "method": {"name": "small strains in HSE06, starting from the crystal as relaxed in HSE06", "program": "dft", "in_general": "The crystal is relaxed in HSE06, with D3 dispersion if its ground state is in HSE06+D3 or has layers, chains or molecules, and strained slightly along each independent direction, in its magnetic order. Each cell's atoms are relaxed on a coarse k-mesh, and r²SCAN's change of stress on a fine one corrects for that, except in magnetic, correlated or nearly gapless insulators. The moduli are Hill's means at 0 K. The DFT code relaxes the crystal and each strained cell's atoms, and gives the stresses. Our own scripts combine them and fit the constants."}, "notes": ["Its times may leave out other runs that it had begun."], "structure": {"cell": {"a": 4.992}, "sites": [["Ti", "6c", 0.25, 0, 0.5], ["Ir", "2a", 0, 0, 0]], "relaxed_in": "HSE06", "starting_structure": "a measured one from the Crystallography Open Database"}, "notes_on_the_results": {"notes": ["The electrons did not reach self-consistency."]}, "run_times": {"this_calculation": ["r²SCAN relaxation in a fixed cell for the elastic constants, 2 runs (8 atoms, 14×14×14 k-mesh, spin-polarised): 33 s (1 step) and 3.0 min (4 steps) on 16 vCPUs.", "r²SCAN relaxation in a fixed cell for the elastic constants, with its SCF unconverged, 4 runs (8 atoms, 14×14×14 k-mesh, spin-polarised, 1 step): 5.8 to 13 min each on 16 vCPUs (AMD EPYC), summing to 36 min.", "Together these used 11 vCPU-hours."]}}